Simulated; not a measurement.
{"formula": "CsH2PO4", "space_group": "P2_1/m", "property": "sound speeds, the Debye temperature, and rough estimates of the thermal conductivity", "method": {"name": "Christoffel's equation for sound, starting from the crystal as relaxed in PBE", "program": "dft", "in_general": "The elastic constants, from strained cells in the ground state's own method, give the speeds and the Debye temperature. Cahill's model gives the conductivity of a glass, and Slack's formula a rough one for the crystal, with no scattering calculated and the anharmonicity guessed from Poisson's ratio. In our test on 51 measured crystals, with r²SCAN's elastic constants, Slack's was typically off by a factor of 2.6, either way. The ground state's own program gives the stresses. Our own scripts fit the elastic constants to them, and apply the published formulas.", "caveats": ["In the real crystal, the H of each of the shortest hydrogen bonds lies in one of two places at random. Here it lies midway between them."]}, "caution": "Some of these results are doubtful; see the notes after them.", "values": {"longitudinal_sound_speed_of_a_polycrystal_in_km/s": null, "shear_sound_speed_of_a_polycrystal_in_km/s": null, "Debye_mean_of_the_sound_speeds_in_km/s": null, "highest_sound_speed_in_any_direction_in_km/s": null, "lowest_sound_speed_in_any_direction_in_km/s": null, "acoustic_impedance_of_a_polycrystal_in_MRayl": null, "Debye_temperature_from_the_elastic_constants_in_K": null, "least_lattice_thermal_conductivity_at_300_K_by_Cahill's_model_in_W/(m_K)": null, "lattice_thermal_conductivity_at_300_K_by_Slack's_formula_in_W/(m_K)": null}, "structure": {"cell": {"a": 4.976, "b": 6.465, "c": 8.166, "beta": 109.57}, "sites": [["Cs", "2e", 0.45, 0.25, 0.731], ["H", "2a", 0, 0, 0], ["H", "2e", 0.6802, 0.25, 0.3404], ["P", "2e", 0.0352, 0.25, 0.2285], ["O", "2e", 0.3557, 0.25, 0.3196], ["O", "2e", 0.8963, 0.25, 0.379], ["O", "4f", 0.0792, 0.5514, 0.8816]], "relaxed_in": "PBE", "starting_structure": "a calculated one from the Materials Project"}, "notes_on_the_results": {"notes": ["Sound, from the elastic constants by the DFT code's PBE: there are no speeds to give.", "Stiffness: a strain of about 1% moves atoms by up to 0.23 Å, too far for the stresses to be taken as linear in it, so there are no reliable elastic constants. The crystal is very soft along that motion, or unstable. Atoms of the site O3 move furthest, one of them roughly along [1−11], under the strain ε₂ = +1%, ε₄ = −1.5% (x along a and y in the plane of a and b).", "A linear fit to the stresses all the same gives, in GPa, C₁₁ = 76.3, C₁₂ = 9.6, C₁₃ = 9.6, C₂₂ = 21.8, C₂₃ = 11.8, C₃₃ = 28.2, C₄₄ = 5.4, C₅₅ = 4.4, C₆₆ = 4.0, C₁₅ = 2.3, C₂₅ = −1.9, C₃₅ = 1.0, C₄₆ = −4.5 (atoms relaxed under strains of about 1%, x along a and y in the plane of a and b). Hill's mean of those gives a bulk modulus of 19.0 GPa and a shear modulus of 4.7 GPa. These numbers may be far off, and don't count as results."]}, "run_times": {"this_calculation": ["PBE relaxation in a fixed cell for the elastic constants, 8 runs (16 atoms, 72 k-points): from 9 s (7 steps) to 18 s (9 steps) on 16 vCPUs, summing to 1.7 min."]}}